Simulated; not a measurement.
{"fragment": "CH2C(C)CC", "formula": "C5H2", "face": "RuAl(110)", "about": "Part of a network of reactions for the thermal atomic layer deposition of RuAl on itself. The slab was cut from the crystal at rev-vdW-DF2's lattice (a = 2.993 Å), and is 6.3 Å thick, with its lowest 50% of atoms held and Al and Ru outermost. In rev-vdW-DF2 its surface energy is 42% above that of the lowest face that was tried, (100), at chemical potentials midway between those of the film's equilibria with its two neighbouring solids. In rev-vdW-DF2's tests of this slab with Cl, CO and an adatom, a finer k-mesh than the energies' moved an energy of adsorption by up to 0.007 eV (0.4%), a wider cell (where the site was the same) by 0.01 eV (0.6%), and more held layers by 0.05 eV (2.7%), where the percentages are of those energies' mean size. The clean slab has no moment in rev-vdW-DF2, but r²SCAN+rVV10 has a magnetic state that is 1 meV an atom lower, which isn't used.", "method": "Plane-wave PAW DFT. rev-vdW-DF2 made the structures and vibrations, from starts that learned potentials proposed, and r²SCAN+rVV10, optB88-vdW and RPBE are single points on those structures. optB88-vdW is close kin to rev-vdW-DF2, so their agreement shows little, and RPBE has no dispersion, so it binds large fragments too weakly. A star marks what is adsorbed. Each fragment is alone in its cell on a clean face, where a film that grows is crowded and rough. Energies are electronic, with no zero-point energy unless they say so. The slab is Al32Ru32, with its lowest 32 atoms held, in a cell of 1.01 nm² by 22.5 Å, with a dipole correction. Its k-mesh is 2×2 shifted for structures and 3×3 for energies, which are extrapolated from a Gaussian smearing of 0.2 eV. Each energy had a search for lower electronic states. rev-vdW-DF2's also tested for a magnet, and the other methods have spin only where it found one. Free molecules and solids were relaxed in rev-vdW-DF2 too, in cells and meshes of their own, and each method has one cutoff for them and the slab. Atoms count as bonded within 1.22 times the sum of their covalent radii plus 0.1 Å, and hollows of different stacking aren't told apart. Wavenumbers are with the slab held still, so by the reduced mass the stretch of a bond to one of its atoms is too low, by up to about half where that atom is much the lighter.", "search": "The learned potential PET-MAD relaxed 112 starts, which were made by docking it at random sites. It then tried 96 changes to the lowest. Another learned potential relaxed 144 more starts. DFT relaxed 2 of the proposed structures.", "known_errors": ["Against 9 binding energies of H, O and small molecules on Ru, Rh and Ir, derived from measurements, the mean absolute error was 0.33 eV (29% of the mean size) in rev-vdW-DF2, 0.49 (43%) in r²SCAN+rVV10, 0.33 (29%) in optB88-vdW and 0.29 (25%) in RPBE. In rev-vdW-DF2, all of them were too strong. RPBE's error is mostly that of NH₃ and two alkanes, which it binds too weakly or not at all. In rev-vdW-DF2, 7 differences between them of over 0.2 eV (0.61 on average) were 25% off, and 100% had the right sign. So rev-vdW-DF2 missed our pass mark (0.2 eV and 25%, with differences under 50% off and 85% right in sign). Trends between faces are barely tested. No measured case had a halogen, a precursor or a large ligand, or was on Mo or a compound.", "A random 75 early fragments were searched again, about three times as hard and from another seed. In rev-vdW-DF2 that found a state over 0.1 eV lower (3% of a mean formation energy) in 6 of them, by at most 0.8 eV. The larger ones among them had had about 50 to 65 starts on PET-MAD, where later ones have 112."], "first_starts_that_became_something_else_on_PET-MAD": {"[CH2][C]1[C]2[C][C]12*": 2, "CCCH2CC*": 2, "CCH2CCC*": 2, "CH2CCCC*": 1, "others": 1}, "formation_energy_eV": {"reaction": "5 CH4(g) → CH2C(C)CC* + 9 H2(g)", "rev-vdW-DF2": 6.25, "r²SCAN+rVV10": 6.78, "optB88-vdW": 6.41, "RPBE": 7.83, "range": "1.58 eV, 23% of their mean size (0.53 eV without RPBE)", "signs": "agree"}, "in_rev-vdW-DF2": {"bonded": "C to 1 Al and 2 Ru (×2); C to 1 Al and 1 Ru; C to 1 Ru (×2)", "bonds_to_the_slab_Å": {"C1–Ru(s)": [1.96, 2.13], "C1–Al(s)": [2.12], "C2–Al(s)": [2.22], "C2–Ru(s)": [2.24], "C3–Ru(s)": [2.25], "C4–Ru(s)": [1.89, 2.06], "C4–Al(s)": [2.28], "C5–Ru(s)": [2.29]}, "own_bonds_Å": {"C1–C2": 1.34, "C2–C3": 1.48, "C3–C4": 1.45, "C3–C5": 1.42, "C5–H6": 1.09, "C5–H7": 1.09}, "bader_charge_e": -1.73, "bader_charges_e": {"C1": -0.61, "C2": -0.43, "C3": -0.03, "C4": -0.64, "C5": -0.13, "H6": 0.07, "H7": 0.04}, "work_function_eV": {"clean": 4.91, "with_it": 4.81}, "d_band_centre_of_the_bonded_atoms_when_clean_eV": -0.83, "largest_move_of_a_slab_atom_Å": 0.28, "wavenumbers_cm-1": "186 225 250 310 351 393 437 484 537 563 598 700 800 878 1000 1160 1270 1427 1484 3030 3126", "poses_and_their_eV_above_it_on_the_structures_mesh": [["C to 1 Al and 2 Ru (×2); C to 1 Al and 1 Ru; C to 1 Ru (×2)", 0.0], ["C to 1 Al and 2 Ru (×2); C to 2 Al and 1 Ru; C to 1 Ru (×2)", 0.14]], "structure_Å": "C1 0.00 0.00 1.31; C2 0.11 -1.29 1.66; C3 1.25 -2.18 1.96; C4 2.50 -1.80 1.32; C5 1.17 -3.55 2.36; H6 2.03 -4.00 2.85; H7 0.19 -3.95 2.65; Al(s) 1.15 -0.87 -0.25; Ru(s) 0.15 1.51 0.08; Ru(s) -1.48 -0.97 0.12; Ru(s) 1.90 -3.41 0.19; Ru(s) 3.66 -0.95 0.10"}, "run_times": ["a search for a fragment's poses with the learned potential PET-MAD (71 atoms): 461 s on 16 vCPUs (Intel Xeon).", "relaxations with a learned potential, and not DFT (71 atoms): 10 s on one shared H100.", "rev-vdW-DF2 relaxation of a slab, 3 runs (64 to 71 atoms): 22 to 63 s each on 16 vCPUs (AMD EPYC).", "rev-vdW-DF2 single point on a slab, with a search for lower electronic states, 3 runs (64 to 71 atoms): 40 to 566 s each on 16 vCPUs (AMD EPYC, Intel Xeon).", "r²SCAN+rVV10 single point on a slab, with a search for lower electronic states, 2 runs (64 to 71 atoms): 60 to 121 s each on 16 vCPUs (AMD EPYC).", "optB88-vdW single point on a slab, with a search for lower electronic states, 2 runs (64 to 71 atoms): 61 to 73 s each on 16 vCPUs (Intel Xeon).", "RPBE single point on a slab, with a search for lower electronic states, 2 runs (64 to 71 atoms): 22 to 42 s each on 16 vCPUs (Intel Xeon).", "rev-vdW-DF2 force constants of an adsorbate by finite differences in the DFT code, 2 runs (71 atoms): 291 to 612 s each on 16 vCPUs (Intel Xeon)."]}